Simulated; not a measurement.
{"formula": "RbGeVTe3", "space_group": "P2_1/m", "property": "Bader charges", "method": {"name": "r²SCAN+rVV10, with Bader's analysis of the density", "program": "our DFT code", "known_error": "In our tests on over 100 crystals, our DFT code's and VASP's mean charges of an element differed by 0.01 e in the median, and by about 0.3 e at most, in perchlorates, where our DFT code's match a calculation with all the electrons."}, "notes": ["Sites are numbered by element in the order of the structure's list, and are given only where an element's atoms differ by 0.05 e or more.", "A Bader charge is not an oxidation state: in a salt it's usually smaller, and in an alloy it also counts how the atoms share the space.", "Our own script averages the atoms' charges, and gives any maximum of the density on a bond between two like atoms of a non-metal or metalloid to those atoms.", "The values leave out spin–orbit coupling.", "The remaining notes are on the crystal's structure and ground state.", "r²SCAN+rVV10 can choose the wrong magnetic order, or give one to a crystal that really has none."], "caution": "The crystal's structure or ground state is in some doubt; see the notes after the results.", "structure": {"cell": {"a": 9.137, "b": 4.067, "c": 11.12, "beta": 113.21}, "sites": [["Rb", "2e", 0.0656, 0.25, 0.2776], ["Ge", "2e", 0.4323, 0.25, 0.5493], ["V", "2e", 0.5243, 0.25, 0.1319], ["Te", "2e", 0.2864, 0.25, 0.8978], ["Te", "2e", 0.6404, 0.25, 0.7943], ["Te", "2e", 0.7484, 0.25, 0.4063]], "relaxed_in": "r²SCAN+rVV10", "starting_structure": "a calculated one from the Alexandria database"}, "values": {"mean_charges_e": {"Rb": 0.79, "Ge": 0.28, "V": 1.18, "Te": -0.75}, "charges_of_unlike_sites_e": {"Te1": -0.88, "Te2": -0.72, "Te3": -0.64}, "mean_basin_volumes_Å3": {"Rb": 29.1, "Ge": 20.6, "V": 12.3, "Te": 41.2}}, "ground_state": {"method": "r²SCAN+rVV10", "program": "our DFT code", "energy_above_hull_meV_per_atom": 42, "magnetic_order": "ferromagnetic", "kind_of_order_is_decided_in_this_method": false}, "notes_on_the_results": {"notes": ["The basins leave out 2% of the cell, where the density is under 0.001 electrons per bohr³.", "The remaining notes are on the crystal's structure and ground state.", "The magnetic order is undecided, since the lowest states are too close to rank with confidence.", "Calculated moments can open a gap as narrow as this crystal's in one that is really a metal, as r²SCAN's do in TaSe₂, though a real gap may also be wider."]}, "run_times": {"this_property": ["Our DFT code, r²SCAN+rVV10 single point with Bader charges (12 atoms, 120 k-points, spin-polarised): 43 s on 16 vCPUs (Intel Xeon)."]}}